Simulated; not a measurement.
{"series": "added H, on bare VN(100)", "what_changes": "the coverage", "about": "These values are gathered from the members' own records, and the series may have further members that aren't given here. A pair of members is compared in the methods that have both. The methods disagree on it if two put it in opposite orders, each by more than any stated margin, and it's otherwise too close to tell if one is within that margin. Signs are counted likewise. A percentage is null where the mean size is within the margin. Agreement between methods doesn't show that they're right.", "quantities": [{"quantity": "the mean energy of 1/2 H₂(g) → H(surface), in eV", "methods_and_checks": ["r²SCAN+rVV10, on the lowest structures that a search on learned potentials and DFT's relaxations found. A mean or a change counts from the starting surface. RPBE and rev-vdW-DF2 are single points on the r²SCAN+rVV10 structures and lattice, and of those only rev-vdW-DF2 has dispersion. The cell keeps the untreated lattice, so a modified layer can be strained. Energies have no zero-point, thermal or spin–orbit terms, and none is a barrier. These values haven't been checked against measurements."], "members": [{"member": "1.5 per nm², or 1/8 for each (1×1) cell of the unreconstructed face", "note": "The added atoms lie on the surface, and break none of its back bonds. Its own record lists a doubt.", "r²SCAN+rVV10": 0.19, "RPBE": 0.32, "rev-vdW-DF2": 0.19}, {"member": "3.0 per nm², or 1/4 for each (1×1) cell of the unreconstructed face", "note": "The added atoms lie on the surface, and break none of its back bonds. Its own record lists a doubt.", "r²SCAN+rVV10": 0.19, "RPBE": 0.39, "rev-vdW-DF2": 0.27}, {"member": "6.0 per nm², or 1/2 for each (1×1) cell of the unreconstructed face", "note": "Back bonds broken in the cell: 4. Added atoms that lie beneath a neighbour, other than H on N, O or a halogen: 0. Formed, and still on the surface: 1 NH₃ (1 bonded to an atom of the surface). Its own record lists a doubt.", "r²SCAN+rVV10": -0.09, "RPBE": -0.05, "rev-vdW-DF2": -0.08}, {"member": "9.0 per nm², or 3/4 for each (1×1) cell of the unreconstructed face", "note": "Back bonds broken in the cell: 7. Added atoms that lie beneath a neighbour, other than H on N, O or a halogen: 0. Its own record lists a doubt.", "r²SCAN+rVV10": -0.06, "RPBE": -0.04, "rev-vdW-DF2": -0.08}, {"member": "11.9 per nm², or 1 for each (1×1) cell of the unreconstructed face", "note": "Back bonds broken in the cell: 7. Added atoms that lie beneath a neighbour, other than H on N, O or a halogen: 0. Formed, and still on the surface: 1 NH₃ (1 bonded to an atom of the surface). Its own record lists a doubt.", "r²SCAN+rVV10": -0.12, "RPBE": -0.06, "rev-vdW-DF2": -0.12}, {"member": "17.9 per nm², or 3/2 for each (1×1) cell of the unreconstructed face", "note": "Back bonds broken in the cell: 11. Added atoms that lie beneath a neighbour, other than H on N, O or a halogen: 0. Formed, and still on the surface: 2 NH₃ (2 bonded to an atom of the surface). Its own record lists a doubt.", "r²SCAN+rVV10": -0.11, "RPBE": -0.05, "rev-vdW-DF2": -0.1}, {"member": "23.9 per nm², or 2 for each (1×1) cell of the unreconstructed face", "note": "Back bonds broken in the cell: 13. Added atoms that lie beneath a neighbour, other than H on N, O or a halogen: 0. New bonds among the surface's own atoms: 1 V–N. Formed, and still on the surface: 3 NH₃ (3 bonded to an atom of the surface). Its own record lists a doubt.", "r²SCAN+rVV10": -0.11, "RPBE": -0.02, "rev-vdW-DF2": -0.09}], "agreement": {"margin": 0.03, "all methods": {"on_each_member's_sign": {"agree": 6, "disagree": 0, "too_close_to_tell": 1}, "on_each_pair's_order": {"agree": 10, "disagree": 0, "too_close_to_tell": 11}}, "RPBE against r²SCAN+rVV10": {"on_each_member's_sign": {"agree": 6, "disagree": 0, "too_close_to_tell": 1}, "on_each_pair's_order": {"agree": 10, "disagree": 0, "too_close_to_tell": 11}, "mean_difference": 0.0857, "mean_absolute_difference_as_percent_of_the_mean_size": 69.0, "mean_absolute_difference_in_changes_between_members_as_percent_of_their_mean_size": 47.5}, "rev-vdW-DF2 against r²SCAN+rVV10": {"on_each_member's_sign": {"agree": 7, "disagree": 0}, "on_each_pair's_order": {"agree": 11, "disagree": 0, "too_close_to_tell": 10}, "mean_difference": 0.0143, "mean_absolute_difference_as_percent_of_the_mean_size": 16.1, "mean_absolute_difference_in_changes_between_members_as_percent_of_their_mean_size": 22.2}}}, {"quantity": "the change of the work function, in eV", "methods_and_checks": [{"for": ["1.5 per nm², or 1/8 for each (1×1) cell of the unreconstructed face", "3.0 per nm², or 1/4 for each (1×1) cell of the unreconstructed face"], "about": "r²SCAN+rVV10, on the lowest structures that a search on learned potentials and DFT's relaxations found. A mean or a change counts from the starting surface. RPBE and rev-vdW-DF2 are single points on the r²SCAN+rVV10 structures and lattice, and of those only rev-vdW-DF2 has dispersion. The cell keeps the untreated lattice, so a modified layer can be strained. Energies have no zero-point, thermal or spin–orbit terms, and none is a barrier. These values haven't been checked against measurements."}, {"for": ["6.0 per nm², or 1/2 for each (1×1) cell of the unreconstructed face", "9.0 per nm², or 3/4 for each (1×1) cell of the unreconstructed face", "11.9 per nm², or 1 for each (1×1) cell of the unreconstructed face", "17.9 per nm², or 3/2 for each (1×1) cell of the unreconstructed face", "23.9 per nm², or 2 for each (1×1) cell of the unreconstructed face"], "about": "r²SCAN+rVV10, on the lowest structures that a search on learned potentials and DFT's relaxations found. A mean or a change counts from the starting surface. RPBE and rev-vdW-DF2 are single points on the r²SCAN+rVV10 structures and lattice, and of those only rev-vdW-DF2 has dispersion. The cell keeps the untreated lattice, so a modified layer can be strained. Energies have no zero-point, thermal or spin–orbit terms, and none is a barrier. These values haven't been checked against measurements. A rebuilt layer's shift of levels depends on the structure that its search ended in, which all the methods share. In 76 such layers a second search moved it by a mean 22% (0.24 eV) in r²SCAN+rVV10, and by up to 2 eV, with a change of sign. It moved 78 plain overlayers' shifts by a mean 4%, and seven of those by 0.05 to 0.5 eV."}], "members": [{"member": "1.5 per nm², or 1/8 for each (1×1) cell of the unreconstructed face", "note": "Its own record lists a doubt.", "r²SCAN+rVV10": -0.31, "RPBE": -0.26, "rev-vdW-DF2": -0.26}, {"member": "3.0 per nm², or 1/4 for each (1×1) cell of the unreconstructed face", "note": "Its own record lists a doubt.", "r²SCAN+rVV10": 0.39, "RPBE": 0.25, "rev-vdW-DF2": 0.2}, {"member": "6.0 per nm², or 1/2 for each (1×1) cell of the unreconstructed face", "note": "Its own record lists a doubt.", "r²SCAN+rVV10": -1.18, "RPBE": -1.11, "rev-vdW-DF2": -1.15}, {"member": "9.0 per nm², or 3/4 for each (1×1) cell of the unreconstructed face", "note": "Its own record lists a doubt.", "r²SCAN+rVV10": -0.51, "RPBE": -0.51, "rev-vdW-DF2": -0.61}, {"member": "11.9 per nm², or 1 for each (1×1) cell of the unreconstructed face", "note": "Its own record lists a doubt.", "r²SCAN+rVV10": -0.93, "RPBE": -0.89, "rev-vdW-DF2": -0.99}, {"member": "17.9 per nm², or 3/2 for each (1×1) cell of the unreconstructed face", "note": "Its own record lists a doubt.", "r²SCAN+rVV10": -1.66, "RPBE": -1.58, "rev-vdW-DF2": -1.69}, {"member": "23.9 per nm², or 2 for each (1×1) cell of the unreconstructed face", "note": "Its own record lists a doubt.", "r²SCAN+rVV10": -1.06, "RPBE": -1.13, "rev-vdW-DF2": -1.3}], "agreement": {"margin": 0.03, "all methods": {"on_each_member's_sign": {"agree": 7, "disagree": 0}, "on_each_pair's_order": {"agree": 20, "disagree": 1}}, "RPBE against r²SCAN+rVV10": {"on_each_member's_sign": {"agree": 7, "disagree": 0}, "on_each_pair's_order": {"agree": 20, "disagree": 0, "too_close_to_tell": 1}, "mean_difference": 0.00429, "mean_absolute_difference_as_percent_of_the_mean_size": 7.5, "mean_absolute_difference_in_changes_between_members_as_percent_of_their_mean_size": 11.7}, "rev-vdW-DF2 against r²SCAN+rVV10": {"on_each_member's_sign": {"agree": 7, "disagree": 0}, "on_each_pair's_order": {"agree": 20, "disagree": 1}, "mean_difference": -0.0771, "mean_absolute_difference_as_percent_of_the_mean_size": 11.6, "mean_absolute_difference_in_changes_between_members_as_percent_of_their_mean_size": 16.4}}}, {"quantity": "the energy to take off VH(g), in eV", "methods_and_checks": ["r²SCAN+rVV10. Each value is one local removal from the lowest structure that a search found, with ligands from within 5 Å. What stays behind was only relaxed, so a value is an upper bound, and can jump by several eV between members with the atom that was within reach and how well its hole heals. All the methods share those structures, so their agreement doesn't make such a jump a trend in etching. None has been checked against a measurement. RPBE and rev-vdW-DF2 are single points on the r²SCAN+rVV10 structures and lattice, and of those only rev-vdW-DF2 has dispersion. The cell keeps the untreated lattice, so a modified layer can be strained. Energies have no zero-point, thermal or spin–orbit terms, and none is a barrier."], "members": [{"member": "3.0 per nm², or 1/4 for each (1×1) cell of the unreconstructed face", "note": "Bonds cut: 5 V–N. It had 1 of its 1 ligand already. Its own record lists a doubt.", "r²SCAN+rVV10": 6.29, "RPBE": 5.5, "rev-vdW-DF2": 6.74}, {"member": "11.9 per nm², or 1 for each (1×1) cell of the unreconstructed face", "note": "Bonds cut: 4 V–N and 1 V–H. It had 1 of its 1 ligand already. Its own record lists a doubt.", "r²SCAN+rVV10": 6.33, "RPBE": 5.82, "rev-vdW-DF2": 7.16}, {"member": "17.9 per nm², or 3/2 for each (1×1) cell of the unreconstructed face", "note": "Bonds cut: 3 V–N and 2 V–H. It had 1 of its 1 ligand already. Its own record lists a doubt.", "r²SCAN+rVV10": 6.67, "RPBE": 6.15, "rev-vdW-DF2": 7.44}, {"member": "23.9 per nm², or 2 for each (1×1) cell of the unreconstructed face", "note": "Bonds cut: 2 V–N, 2 V–V and 5 V–H. It had 1 of its 1 ligand already. Its own record lists a doubt.", "r²SCAN+rVV10": 6.03, "RPBE": 5.95, "rev-vdW-DF2": 7.16}], "agreement": {"margin": 0.03, "all methods": {"on_each_member's_sign": {"agree": 4, "disagree": 0}, "on_each_pair's_order": {"agree": 4, "disagree": 2}}, "RPBE against r²SCAN+rVV10": {"on_each_member's_sign": {"agree": 4, "disagree": 0}, "on_each_pair's_order": {"agree": 4, "disagree": 2}, "mean_difference": -0.475, "mean_absolute_difference_as_percent_of_the_mean_size": 7.5, "mean_absolute_difference_in_changes_between_members_as_percent_of_their_mean_size": 109.2}, "rev-vdW-DF2 against r²SCAN+rVV10": {"on_each_member's_sign": {"agree": 4, "disagree": 0}, "on_each_pair's_order": {"agree": 4, "disagree": 1, "too_close_to_tell": 1}, "mean_difference": 0.795, "mean_absolute_difference_as_percent_of_the_mean_size": 12.6, "mean_absolute_difference_in_changes_between_members_as_percent_of_their_mean_size": 107.1}}}, {"quantity": "the energy to take off V(g), in eV", "methods_and_checks": ["r²SCAN+rVV10. Each value is one local removal from the lowest structure that a search found, with ligands from within 5 Å. What stays behind was only relaxed, so a value is an upper bound, and can jump by several eV between members with the atom that was within reach and how well its hole heals. All the methods share those structures, so their agreement doesn't make such a jump a trend in etching. None has been checked against a measurement. RPBE and rev-vdW-DF2 are single points on the r²SCAN+rVV10 structures and lattice, and of those only rev-vdW-DF2 has dispersion. The cell keeps the untreated lattice, so a modified layer can be strained. Energies have no zero-point, thermal or spin–orbit terms, and none is a barrier."], "members": [{"member": "6.0 per nm², or 1/2 for each (1×1) cell of the unreconstructed face", "note": "Bonds cut: 5 V–N and 1 V–H. Its own record lists a doubt.", "r²SCAN+rVV10": 6.86, "RPBE": 6.31, "rev-vdW-DF2": 7.48}, {"member": "9.0 per nm², or 3/4 for each (1×1) cell of the unreconstructed face", "note": "Bonds cut: 4 V–N and 1 V–H. Its own record lists a doubt.", "r²SCAN+rVV10": 6.77, "RPBE": 6.46, "rev-vdW-DF2": 7.65}], "agreement": {"margin": 0.03, "all methods": {"on_each_member's_sign": {"agree": 2, "disagree": 0}, "on_each_pair's_order": {"agree": 0, "disagree": 1}}, "RPBE against r²SCAN+rVV10": {"on_each_member's_sign": {"agree": 2, "disagree": 0}, "on_each_pair's_order": {"agree": 0, "disagree": 1}, "mean_difference": -0.43, "mean_absolute_difference_as_percent_of_the_mean_size": 6.3, "mean_absolute_difference_in_changes_between_members_as_percent_of_their_mean_size": 266.7}, "rev-vdW-DF2 against r²SCAN+rVV10": {"on_each_member's_sign": {"agree": 2, "disagree": 0}, "on_each_pair's_order": {"agree": 0, "disagree": 1}, "mean_difference": 0.75, "mean_absolute_difference_as_percent_of_the_mean_size": 11.0, "mean_absolute_difference_in_changes_between_members_as_percent_of_their_mean_size": 288.9}}}, {"quantity": "the energy to take off NH₃(g), in eV", "methods_and_checks": ["r²SCAN+rVV10. Each value is one local removal from the lowest structure that a search found, with ligands from within 5 Å. What stays behind was only relaxed, so a value is an upper bound, and can jump by several eV between members with the atom that was within reach and how well its hole heals. All the methods share those structures, so their agreement doesn't make such a jump a trend in etching. None has been checked against a measurement. RPBE and rev-vdW-DF2 are single points on the r²SCAN+rVV10 structures and lattice, and of those only rev-vdW-DF2 has dispersion. The cell keeps the untreated lattice, so a modified layer can be strained. Energies have no zero-point, thermal or spin–orbit terms, and none is a barrier."], "members": [{"member": "6.0 per nm², or 1/2 for each (1×1) cell of the unreconstructed face", "note": "Bonds cut: 1 V–N. It had 3 of its 3 ligands already. Its own record lists a doubt.", "r²SCAN+rVV10": 1.07, "RPBE": 0.31, "rev-vdW-DF2": 0.79}, {"member": "9.0 per nm², or 3/4 for each (1×1) cell of the unreconstructed face", "note": "Bonds cut: 1 V–N and 1 N–H. It had 2 of its 3 ligands, and took 1 from other atoms. Its own record lists a doubt.", "r²SCAN+rVV10": 1.28, "RPBE": 0.43, "rev-vdW-DF2": 0.96}, {"member": "11.9 per nm², or 1 for each (1×1) cell of the unreconstructed face", "note": "Bonds cut: 1 V–N. It had 3 of its 3 ligands already. Its own record lists a doubt.", "r²SCAN+rVV10": 1.14, "RPBE": 0.42, "rev-vdW-DF2": 0.95}, {"member": "17.9 per nm², or 3/2 for each (1×1) cell of the unreconstructed face", "note": "Bonds cut: 1 V–N. It had 3 of its 3 ligands already. Its own record lists a doubt.", "r²SCAN+rVV10": 1.1, "RPBE": 0.22, "rev-vdW-DF2": 0.73}, {"member": "23.9 per nm², or 2 for each (1×1) cell of the unreconstructed face", "note": "Bonds cut: 1 V–N. It had 3 of its 3 ligands already. Its own record lists a doubt.", "r²SCAN+rVV10": 1.09, "RPBE": 0.25, "rev-vdW-DF2": 0.84}], "agreement": {"margin": 0.03, "all methods": {"on_each_member's_sign": {"agree": 5, "disagree": 0}, "on_each_pair's_order": {"agree": 6, "disagree": 1, "too_close_to_tell": 3}}, "RPBE against r²SCAN+rVV10": {"on_each_member's_sign": {"agree": 5, "disagree": 0}, "on_each_pair's_order": {"agree": 6, "disagree": 0, "too_close_to_tell": 4}, "mean_difference": -0.81, "mean_absolute_difference_as_percent_of_the_mean_size": 71.3, "mean_absolute_difference_in_changes_between_members_as_percent_of_their_mean_size": 87.2}, "rev-vdW-DF2 against r²SCAN+rVV10": {"on_each_member's_sign": {"agree": 5, "disagree": 0}, "on_each_pair's_order": {"agree": 6, "disagree": 0, "too_close_to_tell": 4}, "mean_difference": -0.282, "mean_absolute_difference_as_percent_of_the_mean_size": 24.8, "mean_absolute_difference_in_changes_between_members_as_percent_of_their_mean_size": 91.5}}}]}